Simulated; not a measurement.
{"formula": "Ca3Pd4Bi2As2", "space_group": "P-3m1", "property": "plasma frequency and Fermi velocity", "method": {"name": "r²SCAN", "program": "The DFT code and BoltzTraP2 26.3.1", "known_error": "In our tests on 28 metals, its plasma frequencies missed the measured ones by 13% in the median and were mostly too high, most of all in the magnets Fe and FeSn, at 1.7 and 2.6 times the measured."}, "notes": ["BoltzTraP2 interpolated the bands from 275 irreducible k-points. The sums over the Fermi surface are at 300 K, without spin–orbit coupling. The plasma frequency is Drude's, unscreened. All electrons are taken to have one mean free path λ, which isn't calculated. Correlations that make electrons heavier are left out."], "structure": {"cell": {"a": 4.572, "c": 13.316}, "sites": [["Ca", "1a", 0, 0, 0], ["Ca", "2c", 0, 0, 0.2583], ["Pd", "2d", "1/3", "2/3", 0.1342], ["Pd", "2d", "1/3", "2/3", 0.6373], ["Bi", "2d", "1/3", "2/3", 0.4223], ["As", "2d", "1/3", "2/3", 0.8467]], "relaxed_in": "r²SCAN", "starting_structure": "a calculated one from the Alexandria database"}, "values": {"plasma_frequency_eV": 3.2, "rms_fermi_velocity_1e5_m_per_s": 5.83, "resistivity_times_mean_free_path_1e-16_ohm_m2": 29.0, "lowest_plasma_frequency_eV": 0.97, "highest_plasma_frequency_eV": 3.86, "resistivity_times_mean_free_path_along_best_axis_1e-16_ohm_m2": 20.0, "resistivity_times_mean_free_path_along_worst_axis_1e-16_ohm_m2": 303}, "ground_state": {"method": "r²SCAN", "program": "dft", "energy_above_hull_meV_per_atom": 76, "magnetic_order": "none"}, "notes_on_the_results": {"notes": ["The plasma frequency is 3.86 eV in the ab plane and 0.97 along c, with a root mean square of 3.20. On their own k-mesh, these sums have 0.25 states per eV and atom at the Fermi level.", "The resistivity times λ is 20.0 × 10⁻¹⁶ Ω m² in the ab plane and 303 along c, with a harmonic mean of 29.0.", "The remaining notes are on the crystal's structure and ground state.", "Spin–orbit coupling takes the ground state's density of states at the Fermi level from 0.26 to 0.34 per eV per atom."]}, "run_times": {"this_property": ["r²SCAN single point with band energies (11 atoms, 225 k-points, bands at 50 k-points): 32 s on 4 vCPUs (Intel Xeon).", "r²SCAN single point with band energies, 4 runs (11 atoms, 225 k-points): from 20 s (bands at 104 k-points) to 35 s (bands at 275 k-points) on 16 vCPUs, summing to 1.7 min.", "BoltzTraP2, band interpolation and Boltzmann transport, 3 runs (11 atoms, 9 bands): from 5 s (50 irreducible k-points) to 7 s (275 irreducible k-points) on 4 vCPUs (AMD EPYC), summing to 18 s.", "Together these used 30 vCPU-minutes."]}}